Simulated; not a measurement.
{"formula": "KCu2IBr2", "space_group": "P2_1/m", "property": "Bader charges", "method": {"name": "r²SCAN+rVV10, with Bader's analysis of the density", "program": "our DFT code", "known_error": "In our tests on over 100 crystals, our DFT code's and VASP's mean charges of an element differed by 0.01 e in the median, and by about 0.3 e at most, in perchlorates, where our DFT code's match a calculation with all the electrons."}, "notes": ["A Bader charge is not an oxidation state: in a salt it's usually smaller, and in an alloy it also counts how the atoms share the space.", "Our own script averages the atoms' charges, and gives any maximum of the density on a bond between two like atoms of a non-metal or metalloid to those atoms.", "The values leave out spin–orbit coupling.", "The remaining notes are on the crystal's structure and ground state.", "r²SCAN binds monovalent Cu in halides too weakly against divalent Cu and the metal, by 0.3 to 0.5 eV for each Cu atom in our tests against measurement. So it makes the real CuCl, CuBr and CuI unstable, and halides with less Cu too stable.", "r²SCAN+rVV10 puts Cu's and Ag's filled d levels too high, so such a compound's gap is typically 1 to 2 eV too narrow, and can close."], "structure": {"cell": {"a": 7.692, "b": 5.286, "c": 8.548, "beta": 110.22}, "sites": [["K", "2e", 0.1736, 0.25, 0.3646], ["Cu", "4f", 0.3907, 0.4996, 0.8482], ["I", "2e", 0.708, 0.25, 0.9246], ["Br", "2e", 0.0994, 0.25, 0.7191], ["Br", "2e", 0.6091, 0.25, 0.3976]], "relaxed_in": "r²SCAN+rVV10", "starting_structure": "a calculated one from the Open Quantum Materials Database"}, "values": {"mean_charges_e": {"K": 0.85, "Cu": 0.41, "I": -0.37, "Br": -0.65}, "mean_basin_volumes_Å3": {"K": 22.1, "Cu": 13.6, "I": 43.0, "Br": 35.2}}, "ground_state": {"method": "r²SCAN+rVV10", "program": "our DFT code", "energy_above_hull_meV_per_atom": 12, "magnetic_order": "none"}, "run_times": {"this_property": ["Our DFT code, r²SCAN+rVV10 single point with Bader charges (12 atoms, 120 k-points): 19 s on 16 vCPUs (Intel Xeon)."]}}